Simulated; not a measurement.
{"formula": "Ca3PI3", "space_group": "I4_132", "property": "surface energy and band edges", "of": {"face": "(3 1 0)", "termination": "half a plane of I, with Ca at 0.30 Å beneath it as cut"}, "method": {"name": "r²SCAN+rVV10 on a slab, with HSE06 for the band edges that are marked so", "program": "dft", "known_error": "In our tests on ten faces, ionisation energies were on average 0.4 eV off in HSE06 and 0.8 in r²SCAN, and up to 1.1 and 1.7 too low (MgO), and seven faces' affinities 0.3 and 0.4 eV off on average, and up to 0.9 and 1.2; the surface energy is untested."}, "notes": ["The band edges are the crystal's own, and leave out the face's states in the gap.", "The cut leaves half of one plane on each side, and a face that ends in a whole plane can have very different values.", "The cut breaks 6.7 Ca–I (3.15 to 3.28 Å) and 2.5 Ca–P (2.87 Å) bonds per nm², for the two new faces together.", "The slab is bare and stoichiometric. A learned potential (PET-OMat) chose its cut and starting positions, from which r²SCAN+rVV10 relaxed it, with its middle held. A reconstruction may have been missed.", "The values leave out spin–orbit coupling.", "The remaining notes are on the crystal's structure and ground state.", "The gap in r²SCAN+rVV10 is typically 20 to 30% too narrow, by our tests."], "structure": {"cell": {"a": 12.262}, "sites": [["Ca", "24g", 0.125, 0.1083, 0.3583], ["P", "8a", 0.125, 0.125, 0.125], ["I", "24h", 0.125, 0.3803, 0.8697]], "relaxed_in": "r²SCAN+rVV10", "starting_structure": "a measured one from the Crystallography Open Database", "slab": {"atoms": 140, "thickness_A": 19.4, "surface_cell": {"a": 12.26, "b": 20.33, "gamma": 107.5}}}, "values": {"surface_energy_J_per_m2": 0.43, "ionisation_energy_eV": 5.18, "electron_affinity_eV": 2.79, "ionisation_energy_hse06_eV": 5.43, "electron_affinity_hse06_eV": 2.54, "gap_at_face_eV": 2.13, "filled_surface_states_above_valence_top_eV": 0.25, "tensile_surface_stress_averaged_over_directions_N_per_m": 0.3, "outer_atoms_move_out_from_slab_middle_A": {"I": 0.09}}, "ground_state": {"method": "r²SCAN+rVV10", "program": "dft", "energy_above_hull_meV_per_atom": 0, "magnetic_order": "none"}, "notes_on_the_results": {"notes": ["Another cut of this face gives 0.47 J/m²."]}, "run_times": {"this_property": ["The learned potential PET-OMat, first guess at the structure, which DFT may not use (28 atoms): 8 s on 4 vCPUs (AMD EPYC).", "The learned potential PET-OMat, screening and relaxations of candidate slabs, 3 runs (at most 128 atoms): from 89 s (1 face) to 3.8 min (8 faces) on 16 vCPUs, summing to 8.2 min.", "r²SCAN+rVV10 relaxation in a fixed cell, 8 runs (cell with vacuum): from 33 s (56 atoms, 4 k-points, 6 steps) to 2.3 min (84 atoms, 2 k-points, 5 steps) on 16 vCPUs, summing to 13 min.", "r²SCAN+rVV10 single point, 11 runs (cell with vacuum): from 17 s (56 atoms, 4 k-points) to 2.9 min (140 atoms, 2 k-points) on 16 vCPUs, summing to 14 min.", "r²SCAN+rVV10 single point, 4 runs: from 40 s (28 atoms, 16 k-points) to 72 s (28 atoms, 14 k-points) on 4 vCPUs (Intel Xeon), summing to 3.6 min.", "r²SCAN+rVV10 single point with band energies, 4 runs (cell with vacuum): from 2.3 min (84 atoms, 4 k-points, bands at 12 k-points) to 5.2 min (140 atoms, 2 k-points, bands at 8 k-points) on 16 vCPUs, summing to 16 min.", "r²SCAN+rVV10 single point with band energies, 2 runs (28 atoms, bands at 1 k-point): 27 s (2×2×2 k-mesh) and 47 s (3×3×3 k-mesh) on 4 vCPUs (Intel Xeon).", "HSE06 single point (28 atoms, 3×3×3 k-mesh): 83 s on 32 vCPUs (Intel Xeon).", "HSE06 single point, 4 runs (cell with vacuum): from 39 s (56 atoms, 1 k-point) to 3.7 min (84 atoms, 1 k-point) on 16 vCPUs, summing to 8.4 min.", "Together these used 17 vCPU-hours.", "These runs were for 4 cuts of its faces together."]}}